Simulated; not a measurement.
{"title": "A matched pair for the selective deposition of Ru: Ru(EtCp)₂, with Si(nPr)(OMe)₃ as the inhibitor, on Ru(0001) and on SiO₂", "precursor": "Ru(EtCp)₂ [bis(ethylcyclopentadienyl)ruthenium]", "inhibitor": "Si(nPr)(OMe)₃ [trimethoxy(propyl)silane]", "co-reactant": "H₂ [hydrogen]", "series": ["Selective deposition: each precursor, after Si(nPr)(OMe)₃ [trimethoxy(propyl)silane], on two surfaces. The first is bare Ru(0001), and the second is amorphous SiO₂ with 4.1 OH per nm²", "Selective deposition: Ru(EtCp)₂ [bis(ethylcyclopentadienyl)ruthenium], after each inhibitor, on two surfaces. The first is bare Ru(0001), and the second is amorphous SiO₂ with 4.1 OH per nm²", "Selective deposition: Ru(EtCp)₂ [bis(ethylcyclopentadienyl)ruthenium], after Si(nPr)(OMe)₃ [trimethoxy(propyl)silane], on two surfaces. The first is bare Ru(0001), and the second is each member in turn"], "method": "Plane-wave PAW DFT, on periodic slabs. Learned potentials quenched any glass and proposed the poses and paths, and r²SCAN+rVV10 refined the lowest, so it gives the structures, bond lengths and charges. The other functionals' energies are single points on those structures, with hybrids only where the slab has a gap. A lower pose or path may exist, and only a few sorts of first reaction were searched. On a layer those were up to three sorts at what is left of the surface, and one attack on the inhibitor.", "known_errors": "Such calculations failed our test of whether they predict a measured selectivity. A kinetic rule, which we fixed beforehand, turned their energies into a call of growth on one surface, on the other, or with no selectivity. It was right for 22 of 50 published cases (44%), where always saying “no selectivity” is right for 25. Of the 25 selective cases it got 6 and had 3 backwards, and it called 9 of the other 25 selective. Where all the functionals agreed it was right for 19 of 38. On 24 further cases it got 11, as does that same guess. This tests the slabs, the energies and that rule together, and says nothing of any one energy's accuracy. The simpler comparisons of rates that are given here weren't tested themselves, and neither they nor the methods' agreement should be read as a forecast of whether or where a film grows. Each surface is one small, ideal patch, which is taken to stay as it is. A rate is that of the most reactive site that was found, however scarce, so a face with few such sites can seem as reactive as one with many. Steps, grain boundaries, dirt, later reactions, the precursor's decomposition in the gas and the growth of nuclei are left out, so a ratio of first steps' rates isn't a film's selectivity. This method's transition states missed our check against measurements: r²SCAN+rVV10 put 18 of 19, mostly of small molecules on silicon and metals, lower against the gas than experiments do, and was off by 0.38 eV on average (76% of their mean size, or 3.7 decades in a rate at 250 °C), and rev-vdW-DF2 by 0.30 eV (59%). A second check judged r²SCAN+rVV10's mean errors by pass marks that we fixed beforehand. Its measurements are mostly of small molecules, and its desorptions mostly of weakly bound ones, near 200 K. The 55 free-energy barriers to desorption from metals were 22% off, mostly too high, which passes, but is no better than guessing one value for all (rev-vdW-DF2 was 30% off, mostly too low, and misses). Without Au and Ag r²SCAN+rVV10's error is 32%, which would miss. The 31 on bare oxides and graphite were 18% off, which passes (rev-vdW-DF2 was 29% off, and misses). The 20 prefactors of desorption were 1.5 decades off, mostly too high, which only just passes, but is no better than guessing one value for all. The 16 free-energy barriers to a first reaction on metals were 26% off, mostly too low, which misses (rev-vdW-DF2 was 26% off, mostly too low, and misses). The 14 free-energy barriers to a layer's decomposition on metals were 51% off, mostly too high, which misses, and is no better than guessing one value for all (rev-vdW-DF2 was 50% off, and misses). The worst was four times too high, in a perfect layer that left its fragments no free site, and 3 more layers gave no value. The 10 chances that a precursor reacts at a collision were 4.2 decades off, too high in 8, which misses, and is no better than guessing one value for all (rev-vdW-DF2 was 4.0 decades off, too high in 8, and misses). About half of those references are our estimates from the dose that saturates a face, whereas the calculation is for its best site. The 12 chances that H₂ or CH₄ reacts at a collision with a metal were 1.6 decades off, too high in 12, which passes (rev-vdW-DF2 was 1.0 decades off, too high in 10, and passes). The 43 full layers' densities were 27% off, which misses. On metals the outcome was right for 42 of 43 molecules that react on heating, and 18 of 27 that leave whole, which misses. Another 5 of its slowest cases hadn't ended. No rate was checked for a precursor of Mo, Ru or Hf, on a native oxide, or for any precursor on a layer. The SiO₂ slab isn't in its lowest form. The values here count from the slab as it was prepared, unless they say otherwise.", "definitions": "Energies are electronic ones, in eV, with no zero-point term. A binding energy, a top and a reaction energy count from the surface and the molecule apart, and are negative where they lie lower. A reaction's top is its highest saddle, or what stands in for one, and its products may lie higher still. Its barrier is that top above the whole molecule's bound state, as it's given. No barrier was searched between that state and the gas or a path's start, so the desorption barrier is taken as the binding's size. A reaction's values are those of the site where its path was followed, and its product may lie lower at another. A table of the fastest reaction's rates takes each method's own fastest at each temperature. But on a layer each reaction's way in from the gas was followed too, and gives the top where it's the harder step. A layer's loss counts from the intact layer, with any co-reactant apart. It's that of one of the better-held molecules, so a weaker one may go sooner, and the last ones later. A method that has no value for it is given r²SCAN+rVV10's in the fates. Those and the uptakes are a freshly dosed layer's, before any co-reactant. A star marks what is bound to the surface, and ·H a molecule or ligand that has taken up a hydrogen.", "rates": {"about": "Rates are by transition-state theory, from each named method's energies on r²SCAN+rVV10's structures, with a value for each temperature. The spread is the range of the methods' logarithms. rev-vdW-DF2 and optB88-vdW are close kin, so their agreement shows little. Gases are ideal, with their translation, rigid rotation, symmetry number and spin. Calculated vibrations are r²SCAN+rVV10's harmonic ones, of the whole molecule and of the surface's light atoms that it engages. A small imaginary one counts as real, and any under 50 cm⁻¹ is raised to that. Estimated vibrations come from a rule of ours, which turns a gas's rigid motions into soft vibrations and is fitted to calculated ones, so their prefactors are only typical ones. On 919 calculated states, most of them outside that fit, it misses the free energy's thermal part by 12% on average (about 13-fold in a rate at 280 °C), and by far more with bulky ligands, so it's shifted to match a like calculated state where there is one. For a bulky precursor that is bonded or reacting on an insulator's layer, that shift instead comes from fits of ours to how tightly its structure is held, made on about 4,000 calculated states. With each face left out in turn, they miss those states' thermal part by 5% on average (about threefold in a rate at 250 °C). They're less sure in the most crowded states, and at a top that is no saddle. On a conductor's layer the same fits are used, and are less sure, since they were made on insulators. They're corrected there by half of their mean miss on the clean face, for that precursor or else for others. Every site is taken to cover 0.2 nm², to match the calculated one, to ignore its neighbours and to trap each molecule that strikes it while it's empty. Desorption follows from that by detailed balance. “At once” marks a constant over kT/h, about 10¹³ s⁻¹, where this theory fails and no spread is given. A reaction's rate is how fast an unreacted site is converted for good, if that were its only reaction. A product can fall back until its by-product leaves, or until a further step uses it up, which is assumed to take a second. Only the time that a site spends unreacted is counted, so a rate can exceed that step's. A layer's group that leaves as a molecule counts as lost only once it's in the gas. An H atom that splits off an arriving molecule on a metal is assumed not to return. The rate includes the wait for a molecule, so it can't exceed the collisions, and methods that all reach that limit may still differ on the barrier. Tunnelling, other conformers and a weakly bound molecule's free gliding are left out, so the spread isn't the whole error. These are single steps on an ideal face, and not rates of growth.", "celsius": [150, 250, 350], "pressures_Pa": {"precursor": 10, "inhibitor": 100, "co-reactant": 100}}, "surfaces": {"Ru(0001)": {"is": "bare Ru(0001)", "work_function_eV": {"r²SCAN+rVV10": 5.15}}, "SiO₂": {"is": "amorphous SiO₂ with 4.1 OH per nm²", "note": "This is one patch of 1.5 nm² of one glass, whose sites differ from each other and from other patches'. It has strained small rings, and hollows about 5 Å deep.", "slab's_band_edges_from_the_vacuum_eV": {"r²SCAN+rVV10": {"highest_filled": -8.15, "lowest_empty": -1.93}, "HSE06-D3(BJ)": {"highest_filled": -9.09, "lowest_empty": -1.75}}}}, "precursor_on_the_clean_surfaces": {"Ru(0001)": {"cell": "1.01 nm², 64 atoms before the gas, 3×3 k-points and 510 eV", "doubts": ["Some of these results are doubtful; see the notes after them."], "whole_molecule": {"held_by": "3 bonds between its Ru and the face's Ru and 5 bonds between its C and the face's Ru", "shortest_distances_Å": {"its Ru to the face's Ru": 2.56, "its C to the face's Ru": 2.14}, "its_most_stretched_bond": "Ru–C, by 114%", "bader_charge_of_the_bound_molecule_e": -0.38, "binding_energy_eV": {"r²SCAN+rVV10": -3.15, "rev-vdW-DF2": -2.7, "optB88-vdW": -2.62, "spread": "0.53 eV (17%)"}, "vibrations": "calculated", "desorption": {"log10_prefactor_per_second_at_250_C": 18.1, "log10_rate_constant_per_second": {"r²SCAN+rVV10": [-20.3, -13.0, -8.0], "rev-vdW-DF2": [-15.0, -8.6, -4.3], "optB88-vdW": [-14.0, -7.9, -3.7], "spread": [6.3, 5.1, 4.3]}}}, "fastest_reaction_by_r²SCAN+rVV10_at_250_C": {"equation": "Ru(EtCp)₂ → C₁₄H₁₇Ru* + H*, by C–H scission", "doubts": ["Its top is the highest structure on the lowest way through all that DFT's search calculated, and may be no true saddle.", "Some of these results are doubtful; see the notes after them."], "sort": "scission of one of its C–H bonds", "lengths_at_its_top_Å": {"C–H, parting": 1.44}, "bader_charge_of_the_gas's_atoms_at_its_end_e": -0.59, "reaction_energy_eV": {"r²SCAN+rVV10": -3.94, "rev-vdW-DF2": -3.44, "optB88-vdW": -3.31, "spread": "0.63 eV (16%)"}, "vibrations": "calculated", "log10_prefactor_per_second_at_250_C": 13.0, "notes_on_the_results": {"doubts": ["An approximate top stands in for its transition state, so its rate is rough.", "On its path the molecule comes near its periodic image, so the values include that contact."]}}, "other_reactions": [{"equation": "Ru(EtCp)₂ → Ru(EtCp)* + EtCp*", "no_result": "DFT followed it, but its top, its product or its rate was unsound, so its values are left out. As calculated it wasn't clearly faster than those that are given, though it might be."}], "notes_on_the_results": {"doubts": ["The bound molecule comes within 2.3 Å of its periodic image, so its energy includes that contact.", "The bound molecule has a bond far longer than in the gas (Ru–C, by 114%), so it's only loosely called whole. Its binding, and the barriers that count from it, are those of a molecule that has already opened or partly come apart."]}}, "SiO₂": "It isn't given here."}, "inhibitor_on_the_clean_surfaces": {"Ru(0001)": {"cell": "1.01 nm², 64 atoms before the gas, 3×3 k-points and 540 eV", "whole_molecule": {"held_by": "2 bonds between its O and the face's Ru", "shortest_distances_Å": {"its O to the face's Ru": 2.26}, "bader_charge_of_the_bound_molecule_e": -0.05, "binding_energy_eV": {"r²SCAN+rVV10": -1.86, "rev-vdW-DF2": -1.43, "optB88-vdW": -1.58, "spread": "0.43 eV (23%)"}, "vibrations": "calculated", "desorption": {"log10_prefactor_per_second_at_250_C": 20.2, "log10_rate_constant_per_second": {"r²SCAN+rVV10": [-1.2, 2.9, 5.6], "rev-vdW-DF2": [3.9, 7.0, 9.1], "optB88-vdW": [2.1, 5.6, 7.9], "spread": [5.1, 4.1, 3.5]}}}, "fastest_reaction_by_r²SCAN+rVV10_at_250_C": {"equation": "Si(nPr)(OMe)₃ → C₆H₁₅O₃Si* + H*, by C–H scission", "doubts": ["Some of these results are doubtful; see the notes after them."], "sort": "scission of one of its C–H bonds", "lengths_at_its_top_Å": {"C–H, parting": 1.5}, "bader_charge_of_the_gas's_atoms_at_its_end_e": -0.64, "reaction_energy_eV": {"r²SCAN+rVV10": -2.33, "rev-vdW-DF2": -1.81, "optB88-vdW": -1.79, "spread": "0.54 eV (23%)"}, "vibrations": "calculated and estimated", "log10_prefactor_per_second_at_250_C": 11.0, "notes_on_the_results": {"doubts": ["By r²SCAN+rVV10 at 250 °C its H could return within a second, so its rate holds only if that H is carried off.", "Its reaction energy is that of a lower form of the product, to which no way was calculated."]}}, "other_reactions": [{"equation": "Si(nPr)(OMe)₃ → Si(nPr)(OMe)₂* + OMe*", "doubts": ["Some of these results are doubtful; see the notes after them."], "r²SCAN+rVV10": {"reaction_energy_eV": -2.34}, "notes_on_the_results": {"doubts": ["At 250 °C its product mostly falls back.", "Its reaction energy is that of a lower form of the product, to which no way was calculated."]}}]}, "SiO₂": {"whole_molecule": {"held_by": "2 hydrogen bonds between its O and the face's H", "shortest_distances_Å": {"its O to the face's H": 1.68}, "bader_charge_of_the_bound_molecule_e": 0.07, "binding_energy_eV": {"r²SCAN+rVV10": -1.42, "rev-vdW-DF2": -1.36, "optB88-vdW": -1.7, "HSE06-D3(BJ)": -1.54, "ωB97M-V": -1.47, "spread": "0.34 eV (24%)"}, "vibrations": "calculated", "desorption": {"log10_prefactor_per_second_at_250_C": 20.5, "log10_rate_constant_per_second": {"r²SCAN+rVV10": [4.8, 7.8, 9.9], "rev-vdW-DF2": [5.6, 8.5, 10.4], "optB88-vdW": [1.5, 5.2, 7.6], "HSE06-D3(BJ)": [3.4, 6.7, 8.9], "ωB97M-V": [4.3, 7.4, 9.5], "spread": [4.1, 3.3, 2.8]}}}, "fastest_reaction_by_r²SCAN+rVV10_at_250_C": {"equation": "O–H* + Si(nPr)(OMe)₃ → O–Si(nPr)(OMe)₂* + MeOH", "sort": "exchange of its OMe with the face's O–H", "lengths_at_its_top_Å": {"O–H, parting": 1.36, "Si–O, parting": 1.78, "H–O, forming": 1.08, "Si–O, forming": 2.09}, "reaction_energy_with_the_by_product_in_the_gas_eV": {"r²SCAN+rVV10": -0.9, "rev-vdW-DF2": -0.85, "optB88-vdW": -1.02, "HSE06-D3(BJ)": -1.0, "ωB97M-V": -0.91, "spread": "0.17 eV (19%)"}, "desorption_barrier_of_the_by_product_eV": {"r²SCAN+rVV10": 0.4, "rev-vdW-DF2": 0.32, "optB88-vdW": 0.43, "HSE06-D3(BJ)": 0.33, "ωB97M-V": 0.39, "spread": "0.11 eV (27%)"}, "vibrations": "calculated", "log10_prefactor_per_second_at_250_C": 12.0}}}, "inhibitor_layers": {"Ru(0001)": {"form": "a layer of SiC₆H₁₅O₃ from Si(nPr)(OMe)₃, held by C–Ru and O–Ru bonds (Si(nPr)(OMe)₃ → SiC₆H₁₅O₃* + ½ H₂)", "molecules_in_the_cell": 3, "molecules_per_nm2": 1.9, "height_Å": 6.3, "bonds_to_the_face": {"C–Ru": {"for_each_molecule": 1.0, "mean_Å": 2.18}, "O–Ru": {"for_each_molecule": 2.0, "mean_Å": 2.29}}, "share_of_the_face_hidden_from_above": 0.91, "widest_opening_from_above_Å": 1.5, "widest_opening_with_one_missing_Å": 5.5, "energy_of_adding_the_first_eV": {"r²SCAN+rVV10": -1.76, "rev-vdW-DF2": -1.34, "optB88-vdW": -1.39, "spread": "0.42 eV (24%)"}, "loss_by_heat": {"equation": "C₆H₁₅O₃Si* → C₆H₁₄O₃Si + H*", "doubts": ["Some of these results are doubtful; see the notes after them."], "note": "In r²SCAN+rVV10 its top is crossed far faster than this, and the rate is set by the escape of what leaves.", "reaction_energy_with_the_by_product_adsorbed_eV": {"r²SCAN+rVV10": -0.1, "rev-vdW-DF2": -0.06, "optB88-vdW": 0.03, "spread": "0.13 eV (130%)"}, "reaction_energy_with_the_by_product_in_the_gas_eV": {"r²SCAN+rVV10": 2.07, "rev-vdW-DF2": 1.68, "optB88-vdW": 1.92, "spread": "0.39 eV (19%)"}, "vibrations": "calculated", "log10_rate_per_molecule_per_second": {"r²SCAN+rVV10": [-3.8, 1.1, 4.4], "rev-vdW-DF2": [1.3, 5.2, 7.8], "optB88-vdW": [-0.5, 3.7, 6.5], "spread": [5.1, 4.1, 3.4]}, "notes_on_the_results": {"doubts": ["The layer is crowded, in that its weakest molecule gains 0.7 eV less than a lone one in r²SCAN+rVV10. Any one molecule's loss can relieve that, so a fast loss may only thin the layer.", "Its molecules also rest on the face by a fully bonded N, O or S. Scissions at that atom weren't searched, so the layer may go far sooner than this."]}}}, "SiO₂": {"form": "a layer of SiC₅H₁₃O₂ from Si(nPr)(OMe)₃, held by Si–O bonds, in place of some of the face's H (Si(nPr)(OMe)₃ + H* → SiC₅H₁₃O₂* + CH₄O)", "molecules_in_the_cell": 4, "molecules_per_nm2": 2.8, "height_Å": 4.7, "bonds_to_the_face": {"Si–O": {"for_each_molecule": 1.0, "mean_Å": 1.64}}, "hydrogen_bonds": {"the face's O–H to its O": {"for_each_molecule": 0.2, "mean_Å": 1.66}}, "share_of_the_face_hidden_from_above": 0.97, "widest_opening_from_above_Å": 0.7, "widest_opening_with_one_missing_Å": 4.2, "face's_protons_left_in_the_cell": {"O–H": 2}, "energy_of_adding_the_first_eV": {"r²SCAN+rVV10": -0.97, "rev-vdW-DF2": -0.94, "optB88-vdW": -1.12, "HSE06-D3(BJ)": -1.1, "ωB97M-V": -1.0, "spread": "0.18 eV (19%)"}, "loss_by_heat": {"equation": "C₅H₁₃O₂Si* + H* → C₃H₈ + C₂H₆O₂Si*", "doubts": ["The step C₅H₁₃O₂Si* + H* → C₃H₈ + C₂H₆O₂Si* uses up a cell's 2 remaining acidic H, so by itself it can take at most 2 of its 4 molecules, and only thins the layer.", "Some of these results are doubtful; see the notes after them."], "reaction_energy_with_the_by_product_in_the_gas_eV": {"r²SCAN+rVV10": -0.63, "rev-vdW-DF2": -0.66, "optB88-vdW": -0.49, "HSE06-D3(BJ)": -0.66, "ωB97M-V": -0.55, "spread": "0.17 eV (27%)"}, "vibrations": "calculated", "log10_rate_per_molecule_per_second": {"r²SCAN+rVV10": [-17.2, -11.5, -7.6], "rev-vdW-DF2": [-16.5, -10.9, -7.1], "optB88-vdW": [-17.7, -11.9, -8.0], "HSE06-D3(BJ)": [-17.9, -12.1, -8.1], "ωB97M-V": [-19.4, -13.3, -9.1], "spread": [2.9, 2.4, 2.0]}, "notes_on_the_results": {"doubts": ["A stretch of its way has no located saddle, and a higher one may lie there.", "The step C₅H₁₃O₃Si* + H* → C₅H₁₄O₃Si uses up a cell's 2 remaining acidic H, so by itself it can take at most 2 of its 4 molecules, and only thins the layer.", "The layer is crowded, in that its weakest molecule gains 0.3 eV less than a lone one in r²SCAN+rVV10. Any one molecule's loss can relieve that, so a fast loss may only thin the layer."]}}, "loss_by_H₂": {"equation": "C₅H₁₃O₂Si* + H₂ → C₅H₁₄O₂Si + H*", "doubts": ["Some of these results are doubtful; see the notes after them."], "reaction_energy_with_the_by_product_in_the_gas_eV": {"r²SCAN+rVV10": 2.1, "rev-vdW-DF2": 1.87, "optB88-vdW": 2.33, "HSE06-D3(BJ)": 1.99, "ωB97M-V": 2.19, "spread": "0.46 eV (22%)"}, "vibrations": "calculated", "log10_rate_per_molecule_per_second": {"r²SCAN+rVV10": [-28.0, -22.1, -18.1], "rev-vdW-DF2": [-27.4, -21.6, -17.6], "optB88-vdW": [-28.2, -22.2, -18.2], "HSE06-D3(BJ)": [-28.0, -22.1, -18.0], "ωB97M-V": [-29.0, -22.9, -18.7], "spread": [1.6, 1.3, 1.1]}, "notes_on_the_results": {"doubts": ["This is of H₂'s binding. No bound state of the whole molecule was found.", "The layer is crowded, in that its weakest molecule gains 0.3 eV less than a lone one in r²SCAN+rVV10. Any one molecule's loss can relieve that, so a fast loss may only thin the layer."]}}, "notes_on_the_results": {"doubts": ["By r²SCAN+rVV10 this form wouldn't be taken up in 100 s at 100 Pa and then stay for a second, between 100 and 300 °C, so the layer may not form."]}}}, "precursor_on_a_full_layer": {"Ru(0001)": {"note": "These take the layer as given, though r²SCAN+rVV10 doesn't show it to stay at 250 or 350 °C.", "cell": "1.57 nm², with 175 atoms in the slab and its layer, 2×2 k-points and a cutoff of 540 eV", "not_searched": ["The clean face's reaction Ru(EtCp)₂ → Ru(EtCp)* + EtCp* wasn't searched here."], "whole_molecule": {"held_by": "no bond or hydrogen bond, going by distances", "shortest_distances_Å": {"its H to an inhibitor's O": 2.28}, "height_of_its_Ru_above_the_undisturbed_layer's_highest_heavy_atom_Å": 2.0, "bader_charge_of_the_bound_molecule_e": 0.0, "binding_energy_eV": {"r²SCAN+rVV10": -0.86, "rev-vdW-DF2": -0.75, "optB88-vdW": -1.08, "spread": "0.33 eV (38%)"}, "vibrations": "estimated", "desorption": {"log10_prefactor_per_second_at_250_C": 18.2, "log10_rate_constant_per_second": {"r²SCAN+rVV10": [9.4, 11.1, 12.2], "rev-vdW-DF2": [10.6, 12.1, 13.1], "optB88-vdW": [6.7, 8.9, 10.4], "spread": [3.9, 3.2, 2.7]}}}, "fastest_reaction_by_r²SCAN+rVV10_at_250_C": {"equation": "Ru(EtCp)₂ → C₁₄H₁₇Ru* + H*, by C–H scission", "doubts": ["Some of these results are doubtful; see the notes after them."], "sort": "scission of one of its C–H bonds", "lengths_at_its_top_Å": {"C–H, parting": 1.52}, "reaction_energy_eV": {"r²SCAN+rVV10": -0.17, "rev-vdW-DF2": 0.21, "optB88-vdW": 0.04, "spread": "0.38 eV (224%)"}, "vibrations": "estimated", "log10_prefactor_per_second_at_250_C": 12.6, "notes_on_the_results": {"doubts": ["By r²SCAN+rVV10 at 250 °C its H could return within a second, so its rate holds only if that H is carried off.", "Its saddle wasn't followed down to the reactants and the products."]}}, "other_reactions": [{"equation": "[C₆H₁₅O₃Si]* + Ru(EtCp)₂ → EtCp* + [C₆H₁₅O₃Si]Ru(EtCp)*, where the inhibitor's group is in square brackets", "doubts": ["Its way in between the inhibitors wasn't followed all the way from the gas, and may have a higher point."], "r²SCAN+rVV10": {"reaction_energy_eV": 2.03}, "notes_on_the_results": {"doubts": ["At 250 °C its product mostly falls back."]}}]}, "SiO₂": {"note": "These take the layer as given, though r²SCAN+rVV10 doesn't show it to stay at 150 or 250 or 350 °C.", "whole_molecule": {"held_by": "no bond or hydrogen bond, going by distances", "shortest_distances_Å": {"its H to an inhibitor's O": 2.31}, "height_of_its_Ru_above_the_undisturbed_layer's_highest_heavy_atom_Å": 2.7, "bader_charge_of_the_bound_molecule_e": 0.01, "binding_energy_eV": {"r²SCAN+rVV10": -0.66, "rev-vdW-DF2": -0.59, "optB88-vdW": -0.86, "HSE06-D3(BJ)": -0.66, "ωB97M-V": -0.73, "spread": "0.27 eV (41%)"}, "vibrations": "estimated", "desorption": {"log10_prefactor_per_second_at_250_C": 18.2, "log10_rate_constant_per_second": {"r²SCAN+rVV10": [11.7, 13.0, "at once"], "rev-vdW-DF2": [12.6, "at once", "at once"], "optB88-vdW": [9.4, 11.1, 12.2], "HSE06-D3(BJ)": [11.8, 13.0, "at once"], "ωB97M-V": [10.8, 12.3, "at once"], "spread": [3.2, null, null]}}}}}, "precursor_on_a_layer_with_one_molecule_missing": {"Ru(0001)": {"note": "These take the layer as given, though r²SCAN+rVV10 doesn't show it to stay at 250 or 350 °C.", "cell": "1.57 nm², with 150 atoms in the slab and its layer, 2×2 k-points and a cutoff of 540 eV", "not_searched": ["No further reaction was searched, since in the learned potential the precursor reacts freely with the face itself."], "whole_molecule": {"held_by": "bonding of its Ru to the face's Ru, bonding of its H to the face's Ru and bonding of its C to the face's Ru", "shortest_distances_Å": {"its Ru to the face's Ru": 2.51}, "height_of_its_Ru_above_the_undisturbed_layer's_highest_heavy_atom_Å": -3.2, "bader_charge_of_the_bound_molecule_e": -0.33, "binding_energy_eV": {"r²SCAN+rVV10": -1.17, "rev-vdW-DF2": -0.83, "optB88-vdW": -1.13, "spread": "0.34 eV (29%)"}, "vibrations": "estimated", "desorption": {"log10_prefactor_per_second_at_250_C": 18.3, "log10_rate_constant_per_second": {"r²SCAN+rVV10": [3.7, 6.5, 8.4], "rev-vdW-DF2": [7.7, 9.7, 11.1], "optB88-vdW": [4.2, 6.9, 8.7], "spread": [4.0, 3.2, 2.7]}}}, "fastest_reaction_by_r²SCAN+rVV10_at_250_C": {"equation": "Ru(EtCp)₂ → C₁₄H₁₇Ru* + H*, by C–H scission", "sort": "scission of one of its C–H bonds", "lengths_at_its_top_Å": {"C–H, parting": 1.37}, "reaction_energy_eV": {"r²SCAN+rVV10": -1.94, "rev-vdW-DF2": -1.52, "optB88-vdW": -1.8, "spread": "0.42 eV (22%)"}, "vibrations": "estimated"}}, "SiO₂": {"note": "These take the layer as given, though r²SCAN+rVV10 doesn't show it to stay at 150 or 250 or 350 °C.", "whole_molecule": {"held_by": "no bond or hydrogen bond, going by distances", "shortest_distances_Å": {"its H to an inhibitor's O": 2.3}, "height_of_its_Ru_above_the_undisturbed_layer's_highest_heavy_atom_Å": 0.5, "bader_charge_of_the_bound_molecule_e": 0.02, "binding_energy_eV": {"r²SCAN+rVV10": -0.84, "rev-vdW-DF2": -0.75, "optB88-vdW": -1.11, "HSE06-D3(BJ)": -0.84, "ωB97M-V": -0.93, "spread": "0.36 eV (43%)"}, "vibrations": "estimated", "desorption": {"log10_prefactor_per_second_at_250_C": 18.2, "log10_rate_constant_per_second": {"r²SCAN+rVV10": [9.5, 11.2, 12.3], "rev-vdW-DF2": [10.7, 12.1, 13.1], "optB88-vdW": [6.4, 8.7, 10.2], "HSE06-D3(BJ)": [9.5, 11.2, 12.3], "ωB97M-V": [8.5, 10.4, 11.6], "spread": [4.3, 3.4, 2.9]}}}, "fastest_reaction_by_r²SCAN+rVV10_at_250_C": {"equation": "O–H* + Ru(EtCp)₂ → O–Ru(EtCp)* + EtCpH", "sort": "exchange of its EtCp with the face's O–H", "lengths_at_its_top_Å": {"O–H, parting": 1.25, "H–C, forming": 1.34, "Ru–O, forming": 2.16}, "reaction_energy_with_the_by_product_in_the_gas_eV": {"r²SCAN+rVV10": 2.11, "rev-vdW-DF2": 2.16, "optB88-vdW": 1.78, "HSE06-D3(BJ)": 2.16, "ωB97M-V": 2.05, "spread": "0.38 eV (18%)"}, "desorption_barrier_of_the_by_product_eV": {"r²SCAN+rVV10": 1.42, "rev-vdW-DF2": 1.34, "optB88-vdW": 1.52, "HSE06-D3(BJ)": 1.16, "ωB97M-V": 1.24, "spread": "0.36 eV (25%)"}, "vibrations": "estimated", "log10_prefactor_per_second_at_250_C": 12.1}}}, "comparison": {"about": "These are calculated steps on ideal slabs, and no forecast of whether or where a film grows, even where the methods agree. A rule that we built on such steps called 22 of 50 published cases of selective deposition rightly (44%), where always saying “no selectivity” gets 25. What follows comes from the same states as the rates above. The precursor's uptake is how often an empty site gains it for at least a second. Where the bound molecule stays that long, every collision is assumed to count, less any that a calculated saddle before that state turns back. Otherwise it's the collisions times the chance of its likeliest reaction that leaves its central atom there. It has a range where a product can fall back or carry that atom off, or where the whole molecule, if it ignored its neighbours, would fill most sites but leaves within a second, as the further step that uses that state up takes a second or no time. Where r²SCAN+rVV10 has a by-product leave within that second, its calculated exit is the further step, and gives no range. By our own criterion the inhibitor stays where a lone molecule takes the layer's form within 100 s at 100 Pa, and then can't return to the gas within a second. A form that loses an H to a metal, or an acidic one to a bare metallic nitride's N or a metal's adsorbed O (whose hop to the metal is assumed), stays instead unless it's over 0.2 eV uphill in free energy, with that H adsorbed or gone as H₂ at 0.1 Pa, and always where we lack the H's energy. The layer is then taken to be complete, unless heat removes one of its molecules, or takes one over the top of a scission on a metal (other than a β hydrogen's), within a second, which may only thin it, and the precursor then has no rate. Nor has it where a form that wouldn't last crosses such a top, or loses one of two fragments other than H, sooner than it returns to the gas. Otherwise, where no form stays the surface is taken to be clean, though a few molecules may still break there, and where only another form does, whose layer wasn't calculated, the precursor has no rate. A layer is full by our own cut-off on what a further molecule gains, and a missing molecule's site is as it was before the inhibitor came. Further bonds, cross-links and reactions of a molecule's leftover ligands are left out, and only a few sorts of loss were searched. A form that has given off a by-product is assumed not to return, though on a hydroxylated oxide it might, by taking a neighbouring OH's proton.", "the_inhibitor's_fate": {"Ru(0001)": {"note": "These leave out a possible way of decomposing, which wasn't searched.", "r²SCAN+rVV10": ["stays but loses a further H", "thins or decomposes", "thins or decomposes"], "rev-vdW-DF2": ["thins or decomposes", "thins or decomposes", "thins or decomposes"], "optB88-vdW": ["stays but loses a further H", "thins or decomposes", "thins or decomposes"]}, "SiO₂": {"r²SCAN+rVV10": ["reacts too slowly to stay", "reacts too slowly to stay", "reacts too slowly to stay"], "rev-vdW-DF2": ["reacts too slowly to stay", "reacts too slowly to stay", "reacts too slowly to stay"], "optB88-vdW": ["reacts too slowly to stay", "stays", "stays"], "HSE06-D3(BJ)": ["reacts too slowly to stay", "reacts too slowly to stay", "reacts too slowly to stay"], "ωB97M-V": ["reacts too slowly to stay", "reacts too slowly to stay", "reacts too slowly to stay"]}}, "at_250_C": {"the inhibitor": "By r²SCAN+rVV10, on Ru(0001) the inhibitor thins or decomposes, and on SiO₂ it reacts too slowly to stay. On Ru(0001) heat removes a better-held molecule of the layer in about 10^-1 s (C₆H₁₅O₃Si* → C₆H₁₄O₃Si + H*, +2.1 eV), which may only thin it, as it's crowded. What that leaves can differ from the calculated gap. On SiO₂ the inhibitor would react in about 10^3.2 s, so a longer dose or a slightly lower barrier would leave some of it. By optB88-vdW, on SiO₂ it stays."}}, "run_times": {"about": "Measured hours of all the calculations that this pair draws on, most of which other records share. A card is a GPU.", "programs": ["dft", "dft", "PET-MAD-S 1.6.0", "dft-python", "simple-dftd3 1.7"], "r²SCAN+rVV10": {"core_hours": 2411.22, "card_hours": 1.88}, "rev-vdW-DF2": {"core_hours": 256.67}, "optB88-vdW": {"core_hours": 269.63}, "HSE06-D3(BJ)": {"core_hours": 0.25, "card_hours": 0.18}, "ωB97M-V": {"core_hours": 0.65, "card_hours": 0.36}, "searches, and other runs": {"core_hours": 728.28, "card_hours": 0.21}}}